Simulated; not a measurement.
{"formula": "Mg6Pd2Cu", "space_group": "P-3m1", "property": "optical response and colour of a metal", "method": {"name": "r²SCAN", "program": "dft", "known_error": "In our tests on 21 metals, its reflectance near 633 nm missed the measured one by 4 percentage points in the median, but by 19 to 28 in copper, TiN and AuAl₂, and in an earlier test by 38 in VN."}, "notes": ["The spectrum is that of independent particles, without local fields or spin–orbit coupling. The free electrons' damping isn't calculated, but taken as 0.1 eV. The transitions between bands are smeared by 0.1 eV, and their lifetimes, which would smooth peaks and dips, are left out.", "A reflectance is a flat surface's at normal incidence, and the colour is that of its mirror reflection in daylight. They and ε are means over polarisations. The film is free-standing and has that mean ε, and the sunlight is AM1.5G. The sphere is far smaller than the wavelength, and a value for a range is a mean over photon energy. The dip is the lowest clear local minimum from 390 to 750 nm, and its place is only rough.", "The lowest plasmon is taken as the first energy at which ε₁ rises through zero with an ε₂ under 2, or under 5 if that zero is sharp. The strongest peak of energy loss can lie far higher. Over 8 eV ε₁ often grazes zero, so the plasmon can be many eV wide, and another zero could have counted. Its energy hasn't been tested against measurement."], "values": {"unscreened_plasma_energy_of_free_electrons_eV": 7.1, "least_unscreened_plasma_energy_over_polarisations_eV": 6.62, "polarisation_of_plasmon_and_onset": "none, as they are those of the mean ε", "lowest_plasmon_eV": 12.17, "interband_onset_eV": null, "reflectance_percent": {"450 nm": 67, "550 nm": 67, "633 nm": 64, "650 nm": 64}, "permittivity_at_633_nm": {"ε1": -8.9, "ε2": 15}, "dip_in_reflectance": {"wavelength_nm": 630, "reflectance_percent": 64}, "interband_ε2": {"0.5 eV": 66, "0.75 eV": 23, "1 eV": 16, "1.25 eV": 11, "1.5 eV": 8.9, "2 eV": 15, "3 eV": 7.1, "5 eV": 3.0}, "plasmonic_quality_−ε1/ε2_at_633_nm": 0.59, "colour_CIELAB": {"L*": 85, "a*": -2, "b*": 0, "C*": 2}, "sunlight_absorbed_by_an_opaque_piece_percent": 24, "daylight_through_a_10_nm_film_percent": 28, "width_of_hyperbolic_range_eV": 0.0, "absorption_of_a_small_sphere_in_water_um2_per_um3": {"400 to 700 nm": 21, "700 to 1350 nm": 3.8}, "mean_interband_ε2_from_800_to_2500_nm": 20}, "structure": {"cell": {"a": 4.59, "c": 8.578}, "sites": [["Mg", "2c", 0, 0, 0.2984], ["Mg", "2d", "1/3", "2/3", 0.0894], ["Mg", "2d", "1/3", "2/3", 0.4373], ["Pd", "2d", "1/3", "2/3", 0.7588], ["Cu", "1a", 0, 0, 0]], "relaxed_in": "r²SCAN", "starting_structure": "a calculated one from the Alexandria database"}, "ground_state": {"method": "r²SCAN", "program": "dft", "energy_above_hull_meV_per_atom": 51, "magnetic_order": "none"}, "notes_on_the_results": {"notes": ["The free electrons' plasma energy is 7.10 eV (7.3 across c and 6.6 along c). With the transitions between bands, the lowest plasmon lies at 12.17 eV, where the mean ε₁ rises through zero and ε₂, with the free electrons' part, is 0.72.", "Up to 8 eV, the mean ε₂ of the transitions between bands has a local peak of 15 at 2.0 eV. It is already over 1 at 0.3 eV, the lowest energy that is looked at, so no onset is given. A clear window, in which it stays under 1 just above the plasmon, is looked for only where the plasmon lies under 5 eV.", "At 633 nm, depending on the polarisation, it reflects 65% across c and 62% along c, a contrast of 4 points by the unrounded values.", "The absorption of a small sphere of it in water has no strong, clear peak between 0.5 and 5 eV, but rises to 172 μm² per μm³ by 5 eV. The sphere's plasmon needs ε₁ near −3.5 and a small ε₂."]}, "run_times": {"this_property": ["r²SCAN single point with independent-particle optics (9 atoms, 450 k-points, 117 bands, k·p interpolation between the k-points): 59 s on 4 vCPUs (AMD EPYC)."]}}